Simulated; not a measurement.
{"formula": "Ta14NbIr", "space_group": "Cmmm", "property": "Mössbauer parameters", "of": {"nucleus": "193Ir"}, "method": {"name": "r²SCAN", "program": "dft", "known_error": "These runs use's own PAW data, which differ from the ground state's."}, "notes": ["Spin–orbit coupling is left out, which can move the gradients at and beside Ta and Ir. In our tests it moved some heavy elements' by next to nothing, and Bi's in Bi₂Se₃ by over half."], "values": {"sites": {"Ir": {"isomer_shift_mm_per_s": 1.21, "quadrupole_splitting_mm_per_s": -0.56, "Vzz_1e21_V_per_m2": -3.35, "asymmetry": 0.69, "Vzz_axis": "along a"}}}, "structure": {"cell": {"a": 6.558, "b": 9.298, "c": 9.279}, "sites": [["Ta", "2a", 0, 0, 0], ["Ta", "2b", 0.5, 0, 0], ["Ta", "4e", 0.25, 0.25, 0], ["Ta", "4f", 0.25, 0.25, 0.5], ["Ta", "8n", 0, 0.251, 0.2482], ["Ta", "8o", 0.2496, 0, 0.2559], ["Nb", "2c", 0.5, 0, 0.5], ["Ir", "2d", 0, 0, 0.5]], "relaxed_in": "r²SCAN", "starting_structure": "a calculated one from the Alexandria database"}, "ground_state": {"method": "r²SCAN", "program": "dft", "energy_above_hull_meV_per_atom": 16, "magnetic_order": "none"}, "notes_on_the_results": {"notes": ["The parameters are for atoms at rest. Velocities are for the γ ray of 73 keV. The splitting has the sign of eQVzz, for the ground level's tabulated quadrupole moment Q of +751 mb (Stone, IAEA, INDC(NDS)-0833, 2021).", "At Ir, a coarser mesh of k-points changes the quadrupole splitting by 0.05 mm/s.", "By Löwdin's projections in the DFT code, Ir's d orbitals hold 7.80 electrons, and dxy + dx²−y² − (dxz + dyz)/2 − dz² is 0.00, with z along the axis of Vzz. These counts move charge from anions to cations, so they compare only between sites with like neighbours, and to about 0.03 electron. A positive imbalance makes Vzz more positive, but uneven p orbitals, which aren't counted, often outweigh it.", "The isomer shift is against Ir metal, from the density at the nucleus by a straight line that is fitted to the measured shifts of 7 sites. So few sites make the known error itself unsure, and five of them are complex ions, which we calculated in salts of our own choice."]}, "run_times": {"this_property": ["r²SCAN single point with electric field gradients (16 atoms, 847 k-points): 10 min on 4 vCPUs (Intel Xeon).", "r²SCAN single point with electric field gradients on a coarser k-mesh as a check (16 atoms, 360 k-points): 3.8 min on 4 vCPUs (Intel Xeon).", "r²SCAN single point (16 atoms, 800 k-points): 37 s on 16 vCPUs (AMD EPYC).", "Together these used 65 vCPU-minutes."]}}